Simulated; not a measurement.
{"formula": "CsCaPSe4", "space_group": "P2_1/m", "property": "electric field gradients and quadrupole couplings", "method": {"name": "r²SCAN+rVV10", "program": "dft", "known_error": "In our tests on 74 crystals, 83 quadrupole couplings of various elements lay typically 10% from the measured ones, and within 25% four times in five, though small ones can be far off."}, "notes": ["The gradients are for atoms at rest. Vzz is the tensor's principal value of largest size. A coupling is the size of eQVzz/h, for the isotope's tabulated quadrupole moment Q (Stone, IAEA, INDC(NDS)-0833, 2021). A site's number counts its element's sites in the structure's order.", "The remaining notes are on the crystal's structure and ground state.", "The gap in r²SCAN+rVV10 is typically 20 to 30% too narrow, by our tests."], "caution": "Some of these results are doubtful; see the notes after them.", "structure": {"cell": {"a": 6.654, "b": 7.042, "c": 9.592, "beta": 109.4}, "sites": [["Cs", "2e", 0.2327, 0.25, 0.4323], ["Ca", "2e", 0.2657, 0.25, 0.9536], ["P", "2e", 0.6957, 0.25, 0.8262], ["Se", "2e", 0.8872, 0.25, 0.6786], ["Se", "2e", 0.8974, 0.25, 0.06], ["Se", "4f", 0.4829, -0.0002, 0.7874]], "relaxed_in": "r²SCAN+rVV10", "starting_structure": "a calculated one from the Alexandria database"}, "values": {"sites": {"Cs": {"Vzz_1e21_V_per_m2": 6.17, "asymmetry": 0.57, "isotope": "133Cs", "quadrupole_coupling_size_MHz": 0.512, "highest_NQR_line_MHz": 0.106}, "Ca": {"Vzz_1e21_V_per_m2": 1.49, "asymmetry": 0.93, "Vzz_axis": "along b", "isotope": "43Ca", "quadrupole_coupling_size_MHz": 1.47, "highest_NQR_line_MHz": 0.285}, "P": {"Vzz_1e21_V_per_m2": -0.26, "asymmetry": 0.87}, "Se1": {"Vzz_1e21_V_per_m2": 46.2, "asymmetry": 0.13}, "Se2": {"Vzz_1e21_V_per_m2": 45.3, "asymmetry": 0.07}, "Se3": {"Vzz_1e21_V_per_m2": 45.9, "asymmetry": 0.02}}}, "ground_state": {"method": "r²SCAN+rVV10", "program": "dft", "energy_above_hull_meV_per_atom": 2, "magnetic_order": "none"}, "notes_on_the_results": {"notes": ["Where the asymmetry is near 1, Vzz's sign and axis say little."]}, "run_times": {"this_property": ["r²SCAN+rVV10 single point with electric field gradients (14 atoms, 96 k-points): 15 s on 16 vCPUs (Intel Xeon)."]}}